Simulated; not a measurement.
{"formula": "Ti11Rh9Pt4", "space_group": "Cmmm", "property": "relaxed structure and formation energy", "method": {"name": "r²SCAN", "program": "dft", "known_error": "On alloys and other crystals with few anions or none in our tests, it missed measured formation enthalpies by 0.05 eV per atom and volumes by 1.5% on average. Its competing phases and elements may have used any of our builds. Put on one zero, their energies agreed within 0.13 meV per atom in nine of ten, but about one magnetic run in fifty ended in another state."}, "notes": ["A learned potential took the relaxation's first steps, and DFT finished it. No distortion of lower symmetry was looked for, except any that an order of spins or orbitals brings, so the crystal may be unstable against one.", "The values with spin–orbit coupling rest on a further run, with no atom moved and the spins started along c. All the others leave it out.", "The hull is built from a list of measured and predicted phases of these elements, in the same method. Most of those were relaxed by a learned potential and then loosely by DFT, which in a few left the potential's cell as it was.", "In our tests the cohesive energies of 22 transition metals missed by 0.4 eV per atom on average, and a compound carries its elements' errors in proportion.", "The states at the Fermi level are averaged over about 0.1 eV.", "A label such as Ti1 counts that element's sites, in the structure's order.", "The formation energy is relative to ω-Ti (lower in r²SCAN than its usual form), fcc Rh and fcc Pt.", "Our list of phases has no other structure of this formula, so none was compared.", "r²SCAN can give a metal moments that are too large, or that the real one lacks, and can choose the wrong order."], "caution": "Some of these results are doubtful; see the notes after them.", "values": {"formation_energy_eV_per_atom": -0.842, "energy_above_hull_meV_per_atom": 54, "cohesive_energy_eV_per_atom": 5.98, "band_gap_eV": 0.0, "states_at_fermi_level_per_eV_per_atom": 0.51, "unenhanced_sommerfeld_coefficient_mJ_per_K2_per_mol_of_atoms": 1.2, "density_g_per_cm3": 10.32, "volume_Å3_per_atom": 14.97, "magnetic_order": "ferrimagnetic", "kind_of_order_is_decided_in_this_method": false, "net_moment_μB_per_formula_unit": 1.33, "formation_energy_with_spin_orbit_eV_per_atom": -0.837, "band_gap_with_spin_orbit_eV": 0.0, "states_at_fermi_level_with_spin_orbit_per_eV_per_atom": 0.51, "dimensions_of_bonding": 3, "is_polar": false, "nearest_neighbours_Å": {"Ti–Rh": 2.57, "Ti–Ti": 2.6, "Ti–Pt": 2.67}, "neighbours": {"Ti1": "6 Ti (2 at 2.66, 2 at 2.95 and 2 at 3.49 Å) and 8 Rh at 2.81 Å", "Ti2": "5 Ti (1 at 2.66, 2 at 2.95 and 2 at 3.31 Å), 4 Pt at 2.68 Å and 4 Rh at 2.69 Å", "Ti3": "8 Rh (4 at 2.57 and 4 at 2.62 Å) and 6 Ti at 2.95 to 3.49 Å", "Ti4": "6 Rh (2 at 2.67 and 4 at 2.79 Å), 4 Pt at 2.84 Å and 3 Ti (2 at 2.95 and 1 at 3.39 Å)", "Ti5": "5 Ti (1 at 2.60 and 4 at 2.95 to 3.31 Å), 6 Rh (2 at 2.65, 2 at 2.66 and 2 at 2.87 Å) and 2 Pt at 2.67 Å", "Rh1": "4 Ti at 2.67 Å, 4 Pt at 2.68 Å and 2 Rh at 2.95 Å", "Rh2": "8 Ti at 2.62 to 2.81 Å, 4 Rh (1 at 2.91, 2 at 2.95 and 1 at 3.12 Å) and 1 Pt at 2.99 Å", "Rh3": "8 Ti at 2.57 to 2.87 Å, 1 Pt at 2.81 Å and 4 Rh (1 at 2.90, 2 at 2.95 and 1 at 3.12 Å)", "Pt": "6 Ti (2 at 2.67, 2 at 2.68 and 2 at 2.84 Å), 3 Rh (1 at 2.68, 1 at 2.81 and 1 at 2.99 Å) and 3 Pt (1 at 2.80 and 2 at 2.95 Å)"}, "lowest_mixture_of_other_formulas": [{"formula": "Ti3Rh4", "space_group": "P-1", "share_of_atoms": 0.389, "formation_energy_eV_per_atom": -0.841, "structure_is_from": "our own calculations"}, {"formula": "TiPt", "space_group": "P2_1/m", "share_of_atoms": 0.333, "formation_energy_eV_per_atom": -1.005, "structure_is_by_analogy": true}, {"formula": "Ti9Rh11", "space_group": "I4/m", "share_of_atoms": 0.278, "formation_energy_eV_per_atom": -0.842, "structure_is_from": "our own calculations"}], "energy_above_that_mixture_meV_per_atom": 54}, "structure": {"cell": {"a": 13.369, "b": 18.21, "c": 2.951}, "sites": [["Ti", "2a", 0, 0, 0], ["Ti", "4g", 0.1986, 0, 0], ["Ti", "4i", 0, 0.1918, 0], ["Ti", "4i", 0, 0.3779, 0], ["Ti", "8p", 0.2378, 0.1793, 0], ["Rh", "2c", 0.5, 0, 0.5], ["Rh", "8q", 0.1089, 0.1041, 0.5], ["Rh", "8q", 0.1084, 0.2755, 0.5], ["Pt", "8q", 0.1707, 0.4231, 0.5]], "relaxed_in": "r²SCAN", "before_relaxation": {"source": "a calculated one from the Alexandria database", "space_group": "Cmmm", "cell": {"a": 13.427, "b": 18.475, "c": 2.945}, "sites": [["Ti", "2a", 0, 0, 0], ["Ti", "4g", 0.1968, 0, 0], ["Ti", "4i", 0, 0.1927, 0], ["Ti", "4i", 0, 0.3782, 0], ["Ti", "8p", 0.2372, 0.1764, 0], ["Rh", "2c", 0.5, 0, 0.5], ["Rh", "8q", 0.1084, 0.1039, 0.5], ["Rh", "8q", 0.1107, 0.2757, 0.5], ["Pt", "8q", 0.1708, 0.4235, 0.5]]}}, "notes_on_the_results": {"notes": ["The magnetic order is undecided, since the lowest states are too close to rank with confidence."]}, "run_times": {"relaxation_and_ground_state": ["The learned potential PET-MAD, first guess at the structure, which DFT may not use (24 atoms): 11 s on 4 vCPUs (AMD EPYC).", "r²SCAN single point, 2 runs (24 atoms): 44 s (108 k-points, light settings) and 59 s (24 k-points, spin-polarised) on 4 vCPUs (Intel Xeon).", "r²SCAN single point, 13 runs (spin-polarised): from 10 s (24 atoms, 108 k-points, light settings) to 1.9 min (48 atoms, 132 k-points) on 16 vCPUs, summing to 12 min.", "r²SCAN relaxation, 6 runs: from 81 s (24 atoms, 126 k-points, 7 steps) to 5.8 min (48 atoms, 56 k-points, spin-polarised, 4 steps) on 16 vCPUs (Intel Xeon), summing to 22 min.", "r²SCAN single point, 4 runs (48 atoms, 48 k-points, spin-polarised, light settings): 89 s to 3.9 min each on 16 vCPUs, summing to 9.7 min.", "r²SCAN single point with band energies (24 atoms, 264 k-points, bands at 130 k-points, spin-polarised): 2.0 min on 16 vCPUs (Intel Xeon).", "r²SCAN single point with density of states (24 atoms, 90 k-points, 720-point k-mesh for the density of states, spin-polarised): 78 s on 16 vCPUs (Intel Xeon).", "r²SCAN+SOC single point with density of states (24 atoms, 90 k-points, 720-point k-mesh for the density of states): 1.9 min on 16 vCPUs (AMD EPYC).", "Together these used 13 vCPU-hours."]}}